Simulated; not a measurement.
{"formula": "TmRu2Ge2", "space_group": "I4/mmm", "property": "optical response and colour of a metal", "method": {"name": "r²SCAN", "program": "our DFT code", "known_error": "In our tests on 21 metals, its reflectance near 633 nm missed the measured one by 4 percentage points in the median, but by 19 to 28 in copper, TiN and AuAl₂, and in an earlier test by 38 in VN."}, "notes": ["The spectrum is that of independent particles, without local fields or spin–orbit coupling. The free electrons' damping isn't calculated, but taken as 0.1 eV. The transitions between bands are smeared by 0.1 eV, and their lifetimes, which would smooth peaks and dips, are left out.", "A reflectance is a flat surface's at normal incidence, and the colour is that of its mirror reflection in daylight. They and ε are means over polarisations. The film is free-standing and has that mean ε, and the sunlight is AM1.5G. The sphere is far smaller than the wavelength, and a value for a range is a mean over photon energy.", "The 4f electrons of Tm are held in the core, so every transition from or to them is missing.", "The lowest plasmon is taken as the first energy at which ε₁ rises through zero with an ε₂ under 2, or under 5 if that zero is sharp. The strongest peak of energy loss can lie far higher. Over 8 eV ε₁ often grazes zero, so the plasmon can be many eV wide, and another zero could have counted. Its energy hasn't been tested against measurement.", "The remaining notes are on the crystal's structure and ground state.", "Tm is calculated as trivalent, with its 4f electrons held in the core, so their moment and levels are left out. Its PAW file is pslibrary's, regenerated with an added f projector that was set by agreement with VASP."], "structure": {"cell": {"a": 4.226, "c": 9.698}, "sites": [["Tm", "2a", 0, 0, 0], ["Ru", "4d", 0, 0.5, 0.25], ["Ge", "4e", 0, 0, 0.3701]], "relaxed_in": "r²SCAN", "starting_structure": "a calculated one from the Materials Project"}, "values": {"unscreened_plasma_energy_of_free_electrons_eV": 4.33, "least_unscreened_plasma_energy_over_polarisations_eV": 3.82, "polarisation_of_plasmon_and_onset": "along c", "lowest_plasmon_eV": 15.74, "interband_onset_eV": null, "reflectance_percent": {"450 nm": 41, "550 nm": 43, "633 nm": 47, "650 nm": 46}, "permittivity_at_633_nm": {"ε1": 5.6, "ε2": 16}, "interband_ε2": {"0.5 eV": 27, "0.75 eV": 36, "1 eV": 20, "1.25 eV": 14, "1.5 eV": 11, "2 eV": 16, "3 eV": 9.6, "5 eV": 9.4}, "colour_CIELAB": {"L*": 72, "a*": 2, "b*": 3, "C*": 4}, "sunlight_absorbed_by_an_opaque_piece_percent": 50, "daylight_through_a_10_nm_film_percent": 30, "width_of_hyperbolic_range_eV": 0.0, "absorption_of_a_small_sphere_in_water_um2_per_um3": {"400 to 700 nm": 16, "700 to 1350 nm": 8.1}, "mean_interband_ε2_from_800_to_2500_nm": 22}, "ground_state": {"method": "r²SCAN", "program": "our DFT code", "energy_above_hull_meV_per_atom": 0, "magnetic_order_without_4f_moments": "none"}, "notes_on_the_results": {"notes": ["The free electrons' plasma energy is 4.33 eV (3.8 across c and 5.2 along c). The plasmon is given for light polarised along c, where the crystal conducts best. That polarisation's ε₁ first rises through zero at 2.15 eV, but with an ε₂ of 8.1 that is too damped to count as a plasmon. The lowest zero that is sharp, or has little loss, is the plasmon at 15.74 eV.", "Up to 8 eV, the mean ε₂ of the transitions between bands has local peaks of 39 at 0.7 eV, 16 at 2.0 eV and 10 at 7.4 eV. For light polarised along c, the ε₂ of the transitions between bands is already over 1 at 0.3 eV, the lowest energy that is looked at, so no onset is given. A clear window, in which it stays under 1 just above the plasmon, is looked for only where the plasmon lies under 5 eV.", "At 633 nm, by axis, ε is 9.0 + 19i across c and −1.1 + 9.5i along c. Depending on the polarisation, it reflects 48% across c and 44% along c, a contrast of 4 points.", "The absorption of a small sphere of it in water has no strong, clear peak between 0.5 and 5 eV, but rises to 46 μm² per μm³ by 5 eV. The sphere's plasmon needs ε₁ near −3.5 and a small ε₂.", "From 1.29 eV to 2.14 eV, ε₁ is negative for one polarisation and positive for another, and that is the widest of several such stretches. But to count as hyperbolic it has to be larger in size than ε₂ in both, and no such range is 0.05 eV wide. Within that stretch it comes nearest at 1.50 eV, where ε is 6.7 + 11i across c and −6.3 + 11i along c."]}, "run_times": {"this_property": ["Our DFT code, r²SCAN single point with independent-particle optics (5 atoms, 800 k-points, 42 empty bands): 14 min on 4 vCPUs (AMD EPYC)."]}}